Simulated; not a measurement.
{"formula": "LaGdN2", "space_group": "R-3m", "property": "relaxed structure and formation energy", "method": {"name": "r²SCAN", "program": "dft", "known_error": "On compounds other than oxides and halides in our tests, it missed measured formation enthalpies by 0.06 eV per atom and volumes by 1.6% on average. Its competing phases and elements may have used any of our builds. Put on one zero, their energies agreed within 0.13 meV per atom in nine of ten, but about one magnetic run in fifty ended in another state."}, "notes": ["A learned potential took the relaxation's first steps, and DFT finished it. No distortion of lower symmetry was looked for, except any that an order of spins or orbitals brings, so the crystal may be unstable against one.", "The hull is built from a list of measured and predicted phases of these elements, in the same method. Most of those were relaxed by a learned potential and then loosely by DFT, which in a few left the potential's cell as it was.", "The formation energy is relative to double hcp La, ferromagnetic hcp Gd and N₂ molecules.", "The relaxed crystal is itself among the listed phases, one from the Materials Project.", "Its gap is called direct or indirect in the zone of the magnetic cell, which is twice as large as the crystal's primitive cell and folds its bands.", "r²SCAN can choose the wrong magnetic order, or give one to a crystal that really has none."], "caution": "Some of these results are doubtful; see the notes after them.", "values": {"formation_energy_eV_per_atom": -1.62, "energy_above_hull_meV_per_atom": 35, "cohesive_energy_eV_per_atom": 6.0, "band_gap_eV": 0.47, "gap_is_direct": true, "least_direct_gap_eV": 0.47, "density_g_per_cm3": 7.92, "volume_Å3_per_atom": 16.98, "magnetic_order": "antiferromagnetic", "kind_of_order_is_decided_in_this_method": false, "net_moment_μB_per_formula_unit": 0.0, "dimensions_of_bonding": 3, "is_polar": false, "nearest_neighbours_Å": {"Gd–N": 2.53, "La–N": 2.61}, "neighbours": {"La": "6 N at 2.61 Å, 6 La at 3.63 Å and 6 Gd at 3.64 Å [LaN₆ octahedron]", "Gd": "6 N at 2.53 Å, 6 Gd at 3.63 Å and 6 La at 3.64 Å [GdN₆ octahedron]", "N": "3 Gd at 2.53 Å and 3 La at 2.61 Å"}, "lowest_mixture_of_other_formulas": [{"formula": "GdN", "space_group": "Fm-3m", "share_of_atoms": 0.5, "formation_energy_eV_per_atom": -1.779, "structure_is_from": "the Materials Project"}, {"formula": "LaN", "space_group": "I4mm", "share_of_atoms": 0.5, "formation_energy_eV_per_atom": -1.531, "structure_is_from": "our own calculations"}], "energy_above_that_mixture_meV_per_atom": 35}, "structure": {"cell": {"a": 3.629, "c": 17.873}, "sites": [["La", "3a", 0, 0, 0], ["Gd", "3b", 0, 0, 0.5], ["N", "6c", 0, 0, 0.2459]], "relaxed_in": "r²SCAN", "before_relaxation": {"source": "a calculated one from the Materials Project", "space_group": "R-3m", "cell": {"a": 3.638, "c": 17.891}, "sites": [["La", "3a", 0, 0, 0], ["Gd", "3b", 0, 0, 0.5], ["N", "6c", 0, 0, 0.2461]]}}, "notes_on_the_results": {"notes": ["Through its 6 N, La shares edges with 6 La and 6 Gd, and corners with 6 Gd. Through its 6 N, Gd shares edges with 6 La and 6 Gd, and corners with 6 La.", "The LaN in the mixture lies 12 meV per atom below a measured form, which is in space group Fm-3m (COD 1537959).", "Learned potentials relaxed some other structures of this formula and put them higher, and DFT didn't calculate them, so one may still be lower. The nearest is in space group P4/mmm, and is estimated to lie about 30 meV per atom higher.", "The magnetic order is undecided, since the lowest states are too close to rank with confidence.", "In r²SCAN, a gap as narrow as this crystal's is often half the real one, or less."]}, "run_times": {"relaxation_and_ground_state": ["r²SCAN single point, 8 runs (spin-polarised): from 4 s (4 atoms, 196 k-points) to 29 s (8 atoms, 338 k-points) on 4 vCPUs, summing to 85 s.", "r²SCAN single point, 5 runs (16 atoms, spin-polarised): from 12 s (64 k-points, light settings) to 19 s (144 k-points) on 16 vCPUs (Intel Xeon), summing to 74 s.", "r²SCAN relaxation (4 atoms, 256 k-points, spin-polarised, 5 steps): 21 s on 4 vCPUs (Intel Xeon).", "r²SCAN single point with band energies (8 atoms, 338 k-points, bands at 112 k-points, spin-polarised): 16 s on 16 vCPUs (Intel Xeon).", "r²SCAN single point with band energies (8 atoms, 338 k-points, bands at 8 k-points, spin-polarised): 10 s on 4 vCPUs (AMD EPYC).", "Together these used 32 vCPU-minutes."]}}